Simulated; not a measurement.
{"material": "amorphous SiO₂/largely crystalline HfO₂ with an oxide layer of 75% Al and 25% Nb", "family": "dipole layers between amorphous silica and largely crystalline hafnia", "design": {"dopant": "Nb", "codopant": "Al", "share": 75}, "added_cations_1e14_per_cm2": {"Al": 5.44, "Nb": 1.81}, "method": "Learned potentials made this structure. NEP89 quenched the two films, and PET-MAD relaxed them, and then, with every mass set to 25 u, melted the middle of the stack at 5000 K, held it at 3200 K for 4.5 ps, cooled it to 1400 K in 9 ps and then to 100 K, and relaxed it. r²SCAN at 500 eV (PAW, Γ point, dipole correction) then relaxed it for up to 12 steps, towards 0.12 eV/Å. Atoms tagged 0 stayed where the potentials put them, and those tagged 2 moved as one body. The undoped stacks' and crystalline oxides' values were calculated beforehand in the DFT code, with the same PAW files. A threshold shift is the vacuum step of a blank, which is the same stack with a layer of HfO₂, less this stack's.", "check_against_measurements": "This method missed its check: for six elements, differences between mean shifts were 0.32 V off, where 0.25 was allowed and predicting no change gives 0.44. That supports a large change's direction, and not its size. The other quantities are unchecked. Measured with Al alone, in other stacks: +40 mV for each 10¹⁴/cm² (Suarez-Segovia et al., IEEE Electron Device Letters), and +0.12 V for 0.56 nm of its oxide (Zheng et al., IEEE Transactions on Electron Devices, 2022). No measured shift was compared for Nb.", "limits": "There is no silicon channel, gate metal or fixed charge, and the layer was put at the interface by hand. The potentials have no explicit long-range electrostatics. PET-MAD's energies favour large dipoles more than r²SCAN's do, so it probably exaggerates differences between layers. The slab's free faces can set its gap. The melt's height is fixed by an assumed volume for each oxide, which the added thickness mostly repeats.", "note": "This is one small glass. Its step scatters from glass to glass by 0.6 to 1.2 V, depending on the layer, so only the mean of many is a prediction. A state's shares are as the DFT code divides it among the atoms, and another division would give other shares.", "zero_of_the_shifts": "The blank only adds HfO₂ to HfO₂, which should shift nothing, yet its vacuum step lies 0.26 ± 0.05 V from that of the stack with no layer, for an unknown cause. So the zero of these shifts is unsure by about that much, and those from the blank were mostly more negative than the measured ones.", "threshold_shift_of_all_cells_V": {"mean": 0.291, "standard_error": 0.074, "cells": 128, "mean_from_the_stack_with_no_layer": 0.556}, "r2SCAN": {"vacuum_step_hafnia_less_silica_eV": -1.586, "slab_gap_eV": 2.855, "highest_filled_state_shares": {"Si": 0.02, "O": 0.95, "Hf": 0.01, "Al": 0.02, "Nb": 0.0}, "lowest_empty_state_shares": {"Si": 0.01, "O": 0.31, "Hf": 0.01, "Al": 0.01, "Nb": 0.66}, "threshold_shift_V": 0.078, "largest_force_left_eV_per_angstrom": 0.106, "dopants": {"Al": {"effective_coordination_number": 3.91, "oxygen_bond_angstrom": 1.755, "share_of_its_oxygens_on_Si": 0.3, "share_of_its_oxygens_on_Hf": 0.65}, "Nb": {"effective_coordination_number": 4.6, "oxygen_bond_angstrom": 1.923, "share_of_its_oxygens_on_Si": 0.62, "share_of_its_oxygens_on_Hf": 0.12}}, "Si_O_Si_bridges": 40, "oxygens_on_one_Si": 16, "O_O_bonds": 0}, "structure_from_the_learned_potentials": {"cell_angstrom": [10.5, 10.5, 29.0], "elements": "Si O O O O O O Si O Si O O Si O Si Si O O O O O O O Si O Si Si Si O Si O O Si O Si O O O Si Si O O O O O O Si Si O O O O O O Si Si O O O O O Si Si O O O O Si O Si O Si O Hf Hf O Hf Hf Hf O O Hf Hf O O Hf Hf O Hf O O O O O O O Hf O Hf Hf O O O Hf O O O O O O Hf O O Hf O O O Hf O O O Hf O O O Hf O Hf O O O O O O O Hf Hf O Hf Hf O O O O Al Nb O O O O O Al Nb Al O Al O Al O O Al O O O O O", "tags": "0001010101010001011001101010100111000001011010011110001100101100101111101222212122212212112121222111122122112211111112222221122111212121122121111111111111111111111111", "positions_angstrom": [[4.192, 7.309, 6.335], [10.113, 2.678, 7.011], [5.676, 0.878, 5.213], [4.266, 4.615, 12.15], [7.445, 2.252, 6.719], [0.306, 1.628, 13.482], [2.158, 2.069, 6.49], [4.278, 8.922, 11.552], [2.629, 6.923, 6.108], [0.547, 0.993, 14.936], [1.363, 6.406, 8.436], [1.218, 5.336, 11.098], [7.486, 5.762, 8.67], [6.693, 7.176, 8.557], [5.198, 10.013, 6.032], [9.5, 1.662, 10.34], [8.448, 8.192, 6.469], [7.619, 5.131, 10.127], [8.15, 8.431, 12.043], [10.499, 6.681, 6.068], [5.989, 3.708, 5.346], [3.191, 2.663, 10.675], [0.643, 1.586, 10.267], [3.377, 1.341, 7.286], [9.015, 0.303, 11.1], [1.363, 6.176, 6.808], [7.046, 2.729, 13.486], [5.959, 2.256, 6.096], [6.794, 1.181, 13.141], [1.162, 3.162, 7.172], [6.44, 9.789, 7.054], [6.264, 6.207, 12.157], [0.955, 6.541, 10.011], [8.528, 5.699, 12.611], [8.837, 1.728, 7.316], [5.156, 6.067, 5.976], [8.263, 9.516, 8.872], [6.666, 4.734, 7.716], [5.213, 7.354, 9.174], [1.372, 4.958, 12.711], [4.788, 8.552, 5.429], [4.325, 1.938, 12.846], [4.741, 6.066, 10.043], [4.737, 2.256, 7.196], [5.148, 9.838, 12.521], [1.644, 3.34, 8.727], [6.424, 5.077, 6.122], [5.244, 0.7, 13.35], [8.564, 2.927, 14.054], [2.159, 3.532, 12.856], [2.127, 6.026, 13.661], [8.926, 6.031, 7.986], [8.643, 1.626, 8.924], [3.774, 10.405, 6.702], [3.534, 3.148, 12.153], [7.385, 5.063, 11.698], [4.245, 7.67, 7.933], [7.83, 5.786, 5.621], [5.113, 8.632, 10.187], [1.404, 4.589, 6.485], [2.045, 7.636, 10.51], [1.5, 9.05, 11.056], [8.938, 6.659, 6.476], [8.978, 0.225, 6.704], [6.818, 3.648, 12.187], [2.813, 1.052, 8.783], [9.956, 7.195, 10.204], [2.044, 2.13, 9.701], [10.484, 4.549, 13.34], [4.704, 6.074, 11.675], [0.447, 8.903, 12.284], [8.029, 9.513, 7.262], [4.092, 8.326, 16.039], [9.512, 1.583, 23.36], [4.264, 9.416, 22.259], [0.765, 7.977, 23.783], [6.013, 1.581, 23.36], [2.727, 6.888, 15.313], [9.512, 6.832, 23.359], [7.69, 2.952, 16.638], [2.514, 8.3, 21.966], [7.762, 9.419, 22.262], [2.513, 6.829, 23.356], [4.397, 0.788, 19.959], [0.76, 5.536, 23.726], [0.763, 4.166, 22.257], [9.704, 6.157, 19.805], [7.758, 5.539, 23.732], [7.903, 3.359, 18.68], [2.136, 0.899, 15.211], [7.764, 2.731, 23.786], [5.009, 0.411, 14.924], [6.013, 3.052, 21.971], [10.406, 1.884, 16.152], [7.764, 7.98, 23.786], [4.262, 7.977, 23.785], [7.761, 4.169, 22.26], [9.618, 7.502, 14.463], [6.058, 4.523, 16.16], [7.784, 8.899, 18.199], [4.355, 6.772, 19.588], [2.513, 3.049, 21.965], [4.261, 2.728, 23.785], [2.697, 5.644, 19.601], [7.758, 0.29, 23.735], [9.501, 0.33, 21.775], [4.951, 3.052, 17.067], [10.33, 4.356, 16.122], [0.765, 2.728, 23.784], [2.508, 0.325, 21.774], [9.55, 6.174, 16.263], [1.077, 6.88, 16.47], [2.291, 4.925, 17.852], [0.764, 3.513, 17.977], [4.42, 0.596, 17.406], [4.777, 5.976, 15.651], [2.065, 8.599, 14.623], [0.763, 9.416, 22.258], [9.512, 8.304, 21.971], [6.008, 0.329, 21.774], [0.76, 0.287, 23.727], [4.263, 4.167, 22.258], [2.509, 5.575, 21.773], [7.945, 7.257, 19.761], [6.412, 7.614, 17.604], [6.013, 6.829, 23.359], [6.007, 5.578, 21.773], [6.24, 6.16, 19.616], [9.534, 8.011, 17.594], [6.469, 4.922, 18.09], [4.263, 0.286, 23.73], [6.639, 7.959, 14.608], [6.014, 8.302, 21.971], [7.758, 5.653, 15.503], [9.5, 5.579, 21.774], [3.994, 2.319, 18.799], [5.999, 1.331, 16.452], [9.512, 3.053, 21.971], [2.513, 1.58, 23.357], [3.09, 10.091, 16.278], [4.262, 5.535, 23.729], [6.049, 3.073, 14.706], [0.737, 4.571, 20.009], [6.542, 1.955, 18.994], [9.969, 2.972, 12.876], [9.23, 9.042, 10.443], [0.939, 7.179, 19.374], [4.039, 4.056, 20.028], [9.264, 5.302, 18.108], [9.239, 2.919, 11.296], [7.342, 9.832, 19.915], [0.412, 8.773, 14.044], [7.971, 7.308, 13.489], [0.823, 8.064, 17.816], [4.06, 7.445, 12.254], [9.205, 3.045, 15.72], [0.489, 9.57, 9.88], [5.638, 7.55, 16.015], [2.13, 2.189, 18.315], [1.806, 9.421, 17.572], [6.119, 0.608, 20.02], [9.664, 2.638, 18.767], [2.9, 9.79, 11.382], [10.296, 10.067, 14.962], [7.24, 10.384, 17.027], [7.77, 4.619, 20.233]]}, "structure_after_r2SCAN": {"cell_angstrom": [10.5, 10.5, 29.0], "elements": "Si O O O O O O Si O Si O O Si O Si Si O O O O O O O Si O Si Si Si O Si O O Si O Si O O O Si Si O O O O O O Si Si O O O O O O Si Si O O O O O Si Si O O O O Si O Si O Si O Hf Hf O Hf Hf Hf O O Hf Hf O O Hf Hf O Hf O O O O O O O Hf O Hf Hf O O O Hf O O O O O O Hf O O Hf O O O Hf O O O Hf O O O Hf O Hf O O O O O O O Hf Hf O Hf Hf O O O O Al Nb O O O O O Al Nb Al O Al O Al O O Al O O O O O", "tags": "0001010101010001011001101010100111000001011010011110001100101100101111101222212122212212112121222111122122112211111112222221122111212121122121111111111111111111111111", "positions_angstrom": [[4.192, 7.309, 6.335], [10.113, 2.678, 7.011], [5.676, 0.878, 5.213], [4.262, 4.679, 12.145], [7.445, 2.252, 6.719], [0.196, 1.661, 13.317], [2.158, 2.069, 6.49], [4.306, 8.987, 11.532], [2.629, 6.923, 6.108], [0.471, 1.113, 14.802], [1.363, 6.406, 8.436], [1.332, 5.429, 11.176], [7.486, 5.762, 8.67], [6.693, 7.176, 8.557], [5.198, 10.013, 6.032], [9.493, 1.688, 10.34], [8.448, 8.192, 6.469], [7.609, 5.179, 10.14], [8.191, 8.462, 12.011], [10.499, 6.681, 6.068], [5.989, 3.708, 5.346], [3.151, 2.704, 10.696], [0.636, 1.62, 10.279], [3.377, 1.341, 7.286], [9.027, 0.325, 11.095], [1.363, 6.176, 6.808], [7.035, 2.867, 13.504], [5.959, 2.256, 6.096], [6.829, 1.292, 13.242], [1.162, 3.162, 7.172], [6.44, 9.789, 7.054], [6.253, 6.285, 12.174], [1.012, 6.576, 10.027], [8.522, 5.766, 12.626], [8.837, 1.728, 7.316], [5.156, 6.067, 5.976], [8.263, 9.516, 8.872], [6.666, 4.734, 7.716], [5.213, 7.354, 9.174], [1.436, 5.018, 12.794], [4.788, 8.552, 5.429], [4.394, 2.015, 12.796], [4.731, 6.087, 10.055], [4.737, 2.256, 7.196], [5.19, 9.92, 12.491], [1.644, 3.34, 8.727], [6.424, 5.077, 6.122], [5.28, 0.775, 13.33], [8.538, 3.131, 14.052], [2.212, 3.581, 12.946], [2.145, 6.06, 13.815], [8.926, 6.031, 7.986], [8.643, 1.626, 8.924], [3.774, 10.405, 6.702], [3.539, 3.21, 12.155], [7.382, 5.146, 11.711], [4.245, 7.67, 7.933], [7.83, 5.786, 5.621], [5.138, 8.649, 10.176], [1.404, 4.589, 6.485], [2.103, 7.706, 10.441], [1.545, 9.121, 10.973], [8.938, 6.659, 6.476], [8.978, 0.225, 6.704], [6.794, 3.728, 12.176], [2.813, 1.052, 8.783], [10.015, 7.223, 10.213], [2.041, 2.134, 9.704], [10.513, 4.6, 13.335], [4.693, 6.14, 11.683], [0.495, 8.974, 12.203], [8.029, 9.513, 7.262], [4.039, 8.591, 16.127], [9.537, 2.28, 23.301], [4.289, 10.113, 22.2], [0.79, 8.674, 23.724], [6.038, 2.278, 23.301], [2.73, 7.082, 15.398], [9.537, 7.529, 23.3], [7.695, 3.367, 16.624], [2.539, 8.997, 21.907], [7.786, 10.116, 22.203], [2.538, 7.526, 23.297], [4.411, 1.159, 19.856], [0.784, 6.234, 23.666], [0.788, 4.863, 22.198], [9.67, 6.768, 19.731], [7.783, 6.236, 23.673], [7.916, 3.852, 18.643], [2.078, 1.098, 15.043], [7.789, 3.428, 23.727], [4.976, 0.557, 14.907], [6.038, 3.749, 21.911], [10.283, 2.006, 15.963], [7.789, 8.677, 23.727], [4.287, 8.674, 23.726], [7.786, 4.866, 22.201], [9.651, 7.64, 14.36], [6.1, 4.868, 16.09], [7.755, 9.374, 18.161], [4.38, 7.367, 19.48], [2.538, 3.746, 21.906], [4.286, 3.425, 23.725], [2.749, 6.258, 19.525], [7.783, 0.987, 23.675], [9.526, 1.027, 21.716], [4.95, 3.493, 17.047], [10.321, 4.643, 16.151], [0.79, 3.425, 23.725], [2.533, 1.022, 21.715], [9.563, 6.496, 16.208], [0.968, 7.3, 16.42], [2.343, 5.581, 17.739], [0.765, 4.144, 18.101], [4.272, 1.113, 17.305], [4.821, 6.306, 15.596], [2.14, 8.718, 14.512], [0.788, 10.113, 22.199], [9.536, 9.001, 21.912], [6.033, 1.026, 21.715], [0.784, 0.984, 23.668], [4.288, 4.864, 22.198], [2.534, 6.272, 21.714], [7.896, 7.794, 19.712], [6.422, 8.055, 17.544], [6.038, 7.526, 23.3], [6.032, 6.275, 21.714], [6.228, 6.657, 19.499], [9.463, 8.42, 17.575], [6.52, 5.399, 17.976], [4.288, 0.983, 23.671], [6.654, 8.234, 14.563], [6.039, 8.999, 21.912], [7.78, 5.975, 15.372], [9.525, 6.276, 21.714], [4.021, 2.793, 18.785], [5.888, 1.725, 16.354], [9.537, 3.75, 21.912], [2.538, 2.277, 23.298], [3.09, 10.412, 16.183], [4.287, 6.232, 23.67], [6.02, 3.273, 14.705], [0.773, 5.165, 19.965], [6.489, 2.542, 19.052], [9.908, 3.074, 12.826], [9.271, 9.072, 10.427], [0.931, 7.725, 19.304], [4.083, 4.666, 19.952], [9.327, 5.739, 18.1], [9.194, 2.976, 11.246], [7.38, 10.376, 19.874], [0.473, 8.874, 13.958], [7.95, 7.402, 13.494], [0.75, 8.539, 17.711], [4.058, 7.52, 12.256], [9.228, 3.302, 15.715], [0.515, 9.622, 9.812], [5.621, 7.914, 15.964], [2.128, 2.818, 18.425], [1.777, 9.858, 17.486], [6.14, 1.113, 19.958], [9.679, 3.102, 18.673], [2.938, 9.861, 11.332], [10.332, 10.135, 14.903], [7.143, 10.865, 17.036], [7.794, 5.19, 20.157]]}, "run_times": ["melt and quench of 2 cells with the learned potential PET-MAD, 64 runs (166 atoms): 2,433 to 7,485 s each on 4 vCPUs (AMD EPYC, Intel Xeon).", "r²SCAN relaxation, 128 runs (166 atoms): 93 to 1,123 s each on 16 vCPUs (AMD EPYC, Intel Xeon).", "HSE06 single point, 4 runs (166 atoms): 483 to 681 s each on 16 vCPUs (AMD EPYC)."]}